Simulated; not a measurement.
{"formula": "Cu3TaSe3S", "space_group": "R3m", "property": "vacancy", "of": {"defect": "Se vacancy", "charge": 0}, "method": {"name": "r²SCAN supercell, relaxed in a fixed cell", "program": "dft", "known_error": "In 25 pure metals the vacancy's energy was 0.3 eV from the measured one on average and up to 1.1 eV off, and five vacancies other than O's in compounds with a gap were 0.2 to 1.1 eV too low; no alloy or metallic compound was checked, and of magnetic compounds only two oxides, whose O vacancies were 0.3 and 0.9 eV too high."}, "notes": ["It is in a supercell of 64 atoms that repeats every 11.2 Å.", "In the compound the chemical potential of Se is at most its element's, and wherever it is lower, the vacancy costs less by as much.", "Only the neutral defect was calculated, though in a crystal with a gap a charged one may cost less.", "The values leave out spin–orbit coupling.", "The remaining notes are on the crystal's structure and ground state.", "r²SCAN puts Cu's and Ag's filled d levels too high, so such a compound's gap is typically 0.6 to 1.1 eV too narrow, and can close."], "values": {"formation_energy_with_its_atom_put_in_its_element_eV": 4.04, "the_same_with_no_atom_moved_eV": 4.25, "element_as": "trigonal Se (space group P3_121)", "change_of_net_moment_muB": 0.0}, "structure": {"cell": {"a": 7.89, "c": 9.894}, "sites": [["Cu", "9b", 0.1637, 0.8363, 0], ["Ta", "3a", 0, 0, 0.1703], ["Se", "9b", 0.1689, 0.8311, 0.25], ["S", "3a", 0, 0, 0.9368]], "relaxed_in": "r²SCAN", "starting_structure": "a calculated one from the Materials Project"}, "ground_state": {"method": "r²SCAN", "program": "dft", "energy_above_hull_meV_per_atom": 0, "magnetic_order": "none"}, "notes_on_the_results": {"notes": ["Relaxing moves the nearest atoms: 1 Ta by 0.18 Å outwards; 3 Cu by 0.43 to 0.94 Å inwards. The distances that shorten by 0.4 Å or more, to under 3.6 Å, are 2 Cu–Cu from 4.01 to 2.84 Å and 1 Cu–Cu from 4.01 to 3.45 Å.", "The crystal's gap in r²SCAN is 1.82 eV, and the vacancy leaves 2.0 empty states in it, about 1.4 eV above the valence band. Further empty levels lie down to about 0.2 eV under the conduction band, and its filled levels lie in the valence band or near it, so any electrons that it frees lie that low, which doesn't rule out a deep donor.", "A learned potential (PET-OMat) gave DFT its first guess, and found no other low minimum by pushing the atoms around this vacancy. Also relaxed: the same site from the undistorted crystal, 0.03 eV higher (its largest move is Cu's 0.29 Å and its shortest new contact is Cu–Cu at 3.52 Å)."]}, "run_times": {"this_property": ["The learned potential PET-OMat, relaxations of a supercell with a vacancy (63 atoms, 1 defect position): 50 s on 16 vCPUs (AMD EPYC).", "r²SCAN relaxation in a fixed cell, 3 runs (4 k-points): from 35 s (63 atoms, 8 steps) to 49 s (63 atoms, 7 steps) on 16 vCPUs (AMD EPYC), summing to 2.0 min.", "r²SCAN single point, 6 runs (63 atoms): from 29 s (4 k-points, spin-polarised) to 72 s (3×3×3 k-mesh) on 16 vCPUs (AMD EPYC), summing to 5.0 min.", "r²SCAN single point, 2 runs: 17 s (8 atoms, 6×6×6 k-mesh) and 55 s (63 atoms, 4 k-points) on 4 vCPUs (AMD EPYC).", "Together these used 2.2 vCPU-hours.", "Its runs, timed or not, include those on the perfect crystal, but not any shared ones behind its element's energy."]}}